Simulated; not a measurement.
{"formula": "LiVO2", "space_group": "R-3m", "property": "relaxed structure and ground state", "method": {"name": "revPBE+D3", "program": "dft", "in_general": "The crystal is relaxed with density functional theory in a plane-wave PAW code, using revPBE+D3, with spin. That is revPBE, a GGA functional, with the D3(BJ) correction for dispersion forces. DFT starts from a learned potential's guess (PET-MAD or PET-OMat) where that lies near the starting structure, and from the starting structure too where the guess goes far. A few collinear magnetic orders are tried wherever a moment survives, and the relaxation keeps the starting symmetry unless such an order lowers it. All this is at 0 K, for perfectly ordered crystals, without zero-point energy, spin–orbit coupling or a Hubbard U.", "caveats": ["The ground state's runs didn't search the filling of the open d or f shell, so a state of lower energy, perhaps with a gap, may have been missed."]}, "values": {"volume_Å3_per_atom": 8.33, "density_g_per_cm3": 4.48, "formation_energy_eV_per_atom": -2.254, "band_gap_eV": 0.0, "magnetic_order": "antiferromagnetic", "net_spin_moment_μB_per_formula_unit": 0.0, "largest_atomic_spin_moment_μB": 1.18}, "structure": {"cell": {"a": 2.814, "c": 14.57}, "sites": [["Li", "3a", 0, 0, 0], ["V", "3b", 0, 0, 0.5], ["O", "6c", 0, 0, 0.2476]], "relaxed_in": "revPBE+D3", "starting_structure": "a calculated one from the Materials Project", "before_relaxation": {"space_group": "R-3m", "cell": {"a": 2.888, "c": 14.577}, "sites": [["Li", "3a", 0, 0, 0], ["V", "3b", 0, 0, 0.5], ["O", "6c", 0, 0, 0.2451]]}}, "notes_on_the_results": {"notes": ["Relaxed LiVO₂: space group R-3m, 4 atoms in the primitive cell, 8.33 Å³ per atom, 4.48 g/cm³", "Neighbours: Li has 6 O at 2.05 Å [LiO₆ octahedron, angles 87 to 93°]. V has 6 O at 2.01 Å [VO₆ octahedron]. O has 3 V at 2.01 Å and 3 Li at 2.05 Å. The shortest Li–Li distance is 2.81 Å, V–V 2.81 Å and Li–V 2.92 Å.", "Formation energy: −2.254 eV per atom, from bcc Li (space group Im-3m), bcc V (space group Im-3m) and O₂ molecules.", "Magnetism: antiferromagnetic, with no net moment. Spins are opposed in 2/3 of the V–V pairs at 2.81 Å. The spins form (110) layers 1.4 Å apart, two up and two down. The moments within atomic spheres, whose radii are about 0.4 of each atom's shortest bond and so grow with it, are V ±1.18 μB.", "This is the lowest state found from 14 collinear starts. On one structure close to the final one, rougher runs with fewer k-points give the states these energies in meV per V, by the share of V–V pairs that are opposed: 2/3 at 2.81 Å, 1/3 at 4.87 Å and 2/3 at 5.12 Å, −92; this order (2/3 at 2.81 Å, 1/3 at 4.87 Å and 1/3 at 5.12 Å), −92; 2/3 at 2.81 Å, 2/3 at 4.87 Å and 1/3 at 5.12 Å, −89; 2/3 at 2.81 Å, 2/3 at 4.87 Å and 2/3 at 5.12 Å, −88; parallel (0.9 μB on V), 0. With each relaxed and with the full k-points, this state lies 94 meV per V below parallel spins. The order that is lowest in the list ends 2.0 meV per V above this one. The list leaves out further states, from +1.6 up.", "This order strains the crystal by up to 1.2% and shifts atoms by up to 0.05 Å, which is averaged out in the structure above. Before that averaging, V has 6 O (2 at 1.98, 2 at 2.01 and 2 at 2.04 Å).", "Band gap (revPBE+D3): none, as the valence and conduction bands overlap, by at least 0.07 eV. The density of states at the Fermi level, averaged over about 0.1 eV, is 0.27 per eV per atom."]}, "run_times": {"this_calculation": ["revPBE+D3 single point, 21 runs: from 2 s (4 atoms, 256 k-points, spin-polarised) to 13 s (16 atoms, 200 k-points, spin-polarised, light settings) on 4 vCPUs (AMD EPYC), summing to 1.9 min.", "revPBE+D3 single point, 4 runs (spin-polarised): from 12 s (16 atoms, 650 k-points) to 33 s (16 atoms, 1,728 k-points) on 16 vCPUs, summing to 80 s.", "revPBE+D3 relaxation, 4 runs (4 atoms, 1,323 k-points, spin-polarised): from 7 s (2 steps) to 11 s (11 steps) on 4 vCPUs (AMD EPYC), summing to 35 s.", "revPBE+D3 relaxation, 7 runs (spin-polarised): from 10 s (8 atoms, 560 k-points, 8 steps) to 33 s (4 atoms, 6,912 k-points, 6 steps) on 16 vCPUs, summing to 1.9 min.", "revPBE+D3 single point with band energies, 3 runs (16 atoms, 650 k-points, spin-polarised): from 9 s (bands at 36 k-points) to 25 s (bands at 480 k-points) on 16 vCPUs, summing to 49 s.", "s-dftd3, D3 dispersion energies at several volumes (4 atoms): 2 s on 4 vCPUs (AMD EPYC).", "Together these used 75 vCPU-minutes."]}}